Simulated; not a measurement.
{"formula": "VWSe2S2", "space_group": "P-6m2", "property": "band gap and magnetic moments under pressure", "method": {"name": "r²SCAN+rVV10, from cells of slightly less and more volume with the shape and atoms relaxed, at 0 K", "program": "dft", "known_error": "In our tests of r²SCAN on nine mostly stiff crystals without moments, the gap's dE/d ln V was on average 1.0 eV from the measured one and its dE/dP 7 meV per GPa, though a soft crystal's error per GPa can be many times that, and those tests say nothing of a magnet's slopes."}, "notes": ["Its molecules, chains or layers are only weakly bound to one another, so the modulus, and any slope per GPa, is rough.", "The slopes leave out spin–orbit coupling, which can change them.", "The remaining notes are on the crystal's structure and ground state.", "r²SCAN+rVV10 can choose the wrong magnetic order, or give one to a crystal that really has none."], "caution": "Some of these results are doubtful; see the notes after them.", "structure": {"cell": {"a": 3.238, "c": 12.707}, "sites": [["V", "1a", 0, 0, 0], ["W", "1d", "1/3", "2/3", 0.5], ["Se", "2h", "1/3", "2/3", 0.1265], ["S", "2g", 0, 0, 0.3788]], "relaxed_in": "r²SCAN+rVV10", "starting_structure": "a calculated one, made by putting other elements into a structure from the Materials Project or the Crystallography Open Database and relaxing it with the learned potential PET-OMat"}, "values": {"gap_slope_with_pressure_meV_per_GPa": -66.8, "gap_slope_with_log_volume_eV": 2.48, "least_direct_gap_slope_with_log_volume_eV": -0.75, "log_moment_slope_with_log_volume": 0.47, "hydrostatic_bulk_modulus_GPa": 37.1}, "ground_state": {"method": "r²SCAN+rVV10", "program": "dft", "energy_above_hull_meV_per_atom": 21, "band_gap_eV": 0.1, "band_gap_with_spin_orbit_eV": 0.09, "magnetic_order": "ferromagnetic", "kind_of_order_is_decided_in_this_method": false}, "notes_on_the_results": {"notes": ["With 1% less and more volume (steps of 0.01 in ln V), and the shape and atoms relaxed, in the same magnetic order, the pressure changes by +0.39 and −0.35 GPa, which is a bulk modulus of 37.1 GPa. Each 1% of volume changes a by 0.12% and c by 0.77%.", "The r²SCAN+rVV10 gap changes by −25 meV when squeezed and by +24 meV when stretched, so dE/d ln V is 2.48 eV and dE/dP is −66.8 meV per GPa.", "The least direct gap changes by +7 meV when squeezed and by −7 meV when stretched, so its dE/d ln V is −0.75 eV and its dE/dP is 20.1 meV per GPa.", "The integral of the spin density's size, which is 0.24 μB per atom, changes by −0.49% when squeezed and by +0.45% when stretched, so d ln m/d ln V is 0.47. The net moment changes by −0.001 and +0.001 μB per formula unit.", "A slope of under 1 eV in the volume is within the method's error, so even its sign is unsure.", "The remaining notes are on the crystal's structure and ground state.", "The magnetic order is undecided, since the lowest states are too close to rank with confidence.", "The V ions lie on a symmetry axis and, by a rough count from the net moment, may have their d level partly filled, and no run started from a Jahn–Teller distortion that alternates from ion to ion. So r²SCAN+rVV10 could have missed a gap that needs such a distortion, or an order of the orbitals or charges.", "Calculated moments can open a gap as narrow as this crystal's in one that is really a metal, as r²SCAN's do in TaSe₂, though a real gap may also be wider."]}, "run_times": {"this_property": ["r²SCAN+rVV10 relaxation in a fixed cell, 5 runs (6 atoms, 900 k-points, spin-polarised): from 12 s (1 step) to 29 s (4 steps) on 16 vCPUs (AMD EPYC), summing to 93 s.", "r²SCAN+rVV10 single point with band energies, 3 runs (6 atoms, 900 k-points, spin-polarised): from 17 s (bands at 126 k-points) to 22 s (bands at 186 k-points) on 16 vCPUs (AMD EPYC), summing to 58 s.", "Together these used 40 vCPU-minutes."]}}